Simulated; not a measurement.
{"formula": "C10H11ClN2OS", "space_group": "P-1", "property": "effective masses", "method": {"name": "r²SCAN+rVV10 without spin–orbit coupling or phonons, as the bare bands' conductivity masses, averaged over each edge's carriers at 300 K", "program": "The DFT code and BoltzTraP2 26.3.1"}, "notes": ["A carrier's mass is the harmonic mean over directions.", "The distance to the next band is the least at one k-point, among the states within 0.1 eV of the edge.", "A density-of-states mass gives the effective density of states at 300 K, and can lie under the conductivity mass where a band isn't parabolic.", "Values are capped at 50 mₑ. A heavier mass is only rough, and the interpolation's noise can make it far too light.", "Coordinates of k are in the reciprocal axes of the conventional cell.", "The remaining notes are on the crystal's structure and ground state.", "In a crystal of molecules, the gap in r²SCAN+rVV10 was typically 35 to 45% narrower than by G₀W₀ in our tests."], "structure": {"cell": {"a": 5.744, "b": 10.104, "c": 10.34, "alpha": 111.51, "beta": 101.25, "gamma": 97.17}, "sites": [["C", "2i", 0.0296, 0.4804, 0.1925], ["C", "2i", 0.0561, 0.7775, 0.9545], ["C", "2i", 0.1145, 0.6584, 0.8561], ["C", "2i", 0.1159, 0.0689, 0.7566], ["C", "2i", 0.1496, 0.244, 0.9977], ["C", "2i", 0.2357, 0.5005, 0.1447], ["C", "2i", 0.2964, 0.3819, 0.0471], ["C", "2i", 0.336, 0.2742, 0.3618], ["C", "2i", 0.3906, 0.8954, 0.7113], ["C", "2i", 0.4538, 0.7852, 0.586], ["H", "2i", 0.0195, 0.4262, 0.7337], ["H", "2i", 0.1684, 0.8859, 0.995], ["H", "2i", 0.1427, 0.9316, 0.5618], ["H", "2i", 0.1814, 0.1874, 0.2903], ["H", "2i", 0.2742, 0.6742, 0.818], ["H", "2i", 0.3467, 0.6091, 0.1825], ["H", "2i", 0.2928, 0.6979, 0.5218], ["H", "2i", 0.3552, 0.0811, 0.9335], ["H", "2i", 0.3842, 0.3439, 0.3079], ["H", "2i", 0.456, 0.3946, 0.0081], ["H", "2i", 0.4992, 0.161, 0.4829], ["O", "2i", 0.4885, 0.9227, 0.8374], ["N", "2i", 0.2164, 0.1237, 0.898], ["N", "2i", 0.2107, 0.9607, 0.6704], ["S", "2i", 0.1164, 0.8765, 0.321], ["Cl", "2i", 0.2335, 0.3843, 0.5113]], "relaxed_in": "r²SCAN+rVV10", "starting_structure": "a measured one from the Crystallography Open Database"}, "values": {"electron_mass_mₑ": 5.4, "electron_masses_by_direction_mₑ": {"at 14° from the normal to the bc plane": 3.0, "at 10° from c": 5.8, "at 8° from the normal to the ac plane": 22}, "electron_density_of_states_mass_mₑ": 4.8, "effective_density_of_conduction_states_at_300_K_per_cm3": 2.7e+20, "conduction_bottom_at": "zone-boundary point k = (0.5, 0, −0.5)", "distance_to_the_next_conduction_band_eV": 0.01, "hole_mass_mₑ": 9.7, "hole_masses_by_direction_mₑ": {"along [011]": 3.4, "at 20° from the normal to the bc plane": "over 50", "at 7° from [11−1]": "over 50"}, "hole_density_of_states_mass_mₑ": 12, "effective_density_of_valence_states_at_300_K_per_cm3": 9.8e+20, "valence_top_at": "Γ", "distance_to_the_next_valence_band_eV": 0.08}, "ground_state": {"method": "r²SCAN+rVV10", "program": "dft", "energy_above_hull_meV_per_atom": 215, "magnetic_order": "none"}, "notes_on_the_results": {"notes": ["Holes, whose edge lies at Γ: 3.41 mₑ along [011], 82 at 20° from the normal to the bc plane and 200 at 7° from [11−1], with a harmonic mean of 9.66. Their density-of-states mass, with all bands and valleys, is 11.5 mₑ. At the edge's own wavevector, the next band lies 0.30 eV lower. Among the states within 0.1 eV of the edge, that vertical distance falls to about 0.08 eV.", "The remaining notes are on the crystal's structure and ground state.", "Its volume ends 7% smaller than in the measured structure from which it began. The calculation leaves out thermal and zero-point expansion."], "on_the_method": {"known_error": "We have no test on crystals of molecules or on bands as narrow as its electrons' and holes', whose masses depend strongly on the functional, and whose real carriers often hop as small polarons."}}, "run_times": {"this_property": ["r²SCAN+rVV10 single point with band energies, 5 runs (52 atoms, 24 k-points): from 8 s (bands at 7 k-points) to 37 s (bands at 320 k-points) on 16 vCPUs (AMD EPYC), summing to 2.0 min.", "BoltzTraP2, band interpolation and Boltzmann transport (52 atoms, 5 bands, 318 irreducible k-points): 4 s on 4 vCPUs (Intel Xeon).", "Together these used 32 vCPU-minutes."]}}